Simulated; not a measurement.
{"material": "amorphous SiO₂/largely crystalline HfO₂ with an oxide layer of 50% Hg and 50% Sc", "family": "dipole layers between amorphous silica and largely crystalline hafnia", "design": {"dopant": "Sc", "codopant": "Hg", "share": 50}, "added_cations_1e14_per_cm2": {"Hg": 3.63, "Sc": 3.63}, "method": "Learned potentials made this structure. NEP89 quenched the two films, and PET-MAD relaxed them, and then, with every mass set to 25 u, melted the middle of the stack at 5000 K, held it at 3200 K for 4.5 ps, cooled it to 1400 K in 9 ps and then to 100 K, and relaxed it. r²SCAN at 500 eV (PAW, Γ point, dipole correction) then relaxed it for up to 12 steps, towards 0.12 eV/Å. Atoms tagged 0 stayed where the potentials put them, and those tagged 2 moved as one body. The undoped stacks' and crystalline oxides' values were calculated beforehand in the DFT code, with the same PAW files. A threshold shift is the vacuum step of a blank, which is the same stack with a layer of HfO₂, less this stack's.", "check_against_measurements": "This method missed its check: for six elements, differences between mean shifts were 0.32 V off, where 0.25 was allowed and predicting no change gives 0.44. That supports a large change's direction, and not its size. The other quantities are unchecked. No measured shift was compared for Hg. Measured with Sc alone, in other stacks: −0.05 V for a whole film of its oxide, with fixed charge taken out (Adachi et al., ECS Transactions 11(4), 157, 2007).", "limits": "There is no silicon channel, gate metal or fixed charge, and the layer was put at the interface by hand. The potentials have no explicit long-range electrostatics. PET-MAD's energies favour large dipoles more than r²SCAN's do, so it probably exaggerates differences between layers. The slab's free faces can set its gap. The melt's height is fixed by an assumed volume for each oxide, which the added thickness mostly repeats.", "note": "This is one small glass. Its step scatters from glass to glass by 0.6 to 1.2 V, depending on the layer, so only the mean of many is a prediction. A state's shares are as the DFT code divides it among the atoms, and another division would give other shares.", "zero_of_the_shifts": "The blank only adds HfO₂ to HfO₂, which should shift nothing, yet its vacuum step lies 0.26 ± 0.05 V from that of the stack with no layer, for an unknown cause. So the zero of these shifts is unsure by about that much, and those from the blank were mostly more negative than the measured ones.", "r2SCAN": {"vacuum_step_hafnia_less_silica_eV": -0.732, "slab_gap_eV": 1.633, "highest_filled_state_shares": {"O": 0.95, "Si": 0.0, "Hf": 0.04, "Hg": 0.0, "Sc": 0.0}, "lowest_empty_state_shares": {"O": 0.48, "Si": 0.04, "Hf": 0.0, "Hg": 0.45, "Sc": 0.03}, "threshold_shift_V": -0.97, "largest_force_left_eV_per_angstrom": 1.251, "dopants": {"Hg": {"effective_coordination_number": 2.37, "oxygen_bond_angstrom": 2.115, "share_of_its_oxygens_on_Si": 0.67, "share_of_its_oxygens_on_Hf": 0.33}, "Sc": {"effective_coordination_number": 4.82, "oxygen_bond_angstrom": 2.073, "share_of_its_oxygens_on_Si": 0.37, "share_of_its_oxygens_on_Hf": 0.79}}, "Si_O_Si_bridges": 42, "oxygens_on_one_Si": 13, "O_O_bonds": 0}, "structure_from_the_learned_potentials": {"cell_angstrom": [10.5, 10.5, 29.0], "elements": "O O O O O Si Si Si Si O Si Si O O O O O O O O Si Si O O Si Si O O O O Si O O Si Si O O Si O O Si Si Si Si O Si O O O O O O Si Si O O O Si O O O O O Si O O O O O Si O O Hf O Hf Hf Hf Hf O O O O O O O O O O O Hf O O O O O O O O O O O O O O Hf Hf Hf O O O O O Hf Hf Hf O O O O O Hf Hf Hf Hf Hf Hf O Hf O Hf Hf O O O O O Hf Hf O O Hf O O O Hg Sc O Sc Hg O O O O Hg O O O O O Sc Hg Sc", "tags": "011010011110010011100101011000111100001111111011100001110000000000111001221111211121211221222121121212211212212121211212122122221122111121222112111111111111111111", "positions_angstrom": [[1.5, 6.109, 8.674], [0.278, 1.386, 13.681], [8.595, 10.421, 12.561], [9.453, 1.032, 5.347], [0.548, 9.373, 12.345], [4.208, 8.184, 6.352], [9.647, 2.476, 6.142], [8.078, 6.862, 14.12], [0.952, 7.952, 11.757], [3.722, 9.079, 10.359], [7.984, 5.099, 9.446], [3.072, 6.487, 8.54], [7.533, 4.379, 8.043], [0.428, 4.049, 13.148], [8.498, 3.562, 5.728], [2.8, 2.696, 7.666], [2.19, 1.532, 9.908], [1.518, 5.667, 14.856], [5.186, 7.219, 11.875], [9.347, 2.106, 7.705], [7.524, 4.675, 6.457], [0.392, 5.57, 13.655], [7.769, 8.031, 7.786], [9.548, 3.034, 15.122], [6.704, 9.218, 7.815], [0.101, 6.799, 9.015], [7.619, 6.766, 12.569], [3.265, 4.152, 5.582], [8.193, 6.123, 6.072], [9.105, 8.671, 5.546], [9.827, 2.828, 13.414], [8.302, 3.593, 13.204], [8.975, 0.57, 9.889], [7.408, 3.494, 11.87], [9.963, 10.041, 5.858], [0.976, 9.902, 5.339], [5.645, 8.907, 6.63], [2.952, 1.328, 8.53], [5.304, 0.332, 11.321], [9.712, 2.206, 11.765], [6.425, 6.172, 11.633], [3.814, 7.644, 11.094], [8.592, 1.053, 11.419], [2.222, 0.771, 16.181], [0.448, 7.865, 10.19], [2.338, 2.895, 6.109], [7.176, 1.914, 11.574], [3.68, 6.475, 10.012], [6.887, 6.155, 10.063], [3.351, 7.867, 7.705], [0.69, 3.065, 5.977], [9.98, 10.101, 7.48], [4.397, 5.188, 6.22], [4.877, 10.159, 9.941], [5.982, 9.183, 9.257], [6.169, 4.589, 12.041], [5.934, 4.643, 6.017], [2.359, 10.478, 5.954], [3.961, 5.355, 7.788], [3.424, 9.337, 5.532], [2.252, 0.192, 7.586], [2.692, 1.472, 5.359], [4.458, 0.77, 8.794], [8.807, 7.499, 6.679], [10.143, 7.243, 7.542], [4.354, 6.725, 5.605], [0.322, 6.631, 12.465], [9.438, 5.786, 9.44], [8.145, 3.939, 10.51], [9.003, 0.622, 8.262], [7.481, 0.161, 7.832], [2.538, 7.657, 12.057], [3.909, 5.007, 23.232], [5.059, 3.256, 23.657], [10.079, 7.755, 18.572], [9.695, 1.731, 16.713], [3.551, 4.73, 19.483], [10.009, 9.967, 14.108], [10.309, 3.266, 23.661], [1.594, 10.117, 20.085], [3.678, 6.654, 19.872], [2.254, 4.884, 17.969], [2.617, 3.264, 23.608], [7.067, 6.103, 15.113], [5.379, 5.008, 21.843], [6.091, 10.331, 17.399], [9.151, 6.119, 19.237], [5.378, 8.509, 21.841], [10.305, 10.265, 23.656], [6.472, 8.71, 19.053], [7.864, 10.263, 23.607], [7.906, 8.513, 21.649], [5.38, 1.511, 21.838], [7.491, 4.956, 17.359], [2.614, 10.261, 23.604], [7.961, 1.866, 17.693], [8.722, 0.308, 15.532], [2.658, 1.516, 21.649], [0.744, 8.519, 14.855], [2.656, 8.515, 21.644], [8.505, 8.352, 14.575], [5.056, 10.26, 23.654], [5.054, 6.758, 23.656], [1.389, 3.44, 20.033], [5.634, 5.854, 16.627], [1.244, 10.266, 22.131], [1.871, 1.485, 19.444], [7.907, 5.012, 21.652], [10.305, 6.762, 23.657], [1.002, 6.844, 19.92], [7.862, 6.766, 23.607], [8.459, 8.848, 18.16], [6.498, 3.26, 22.131], [8.386, 1.805, 19.585], [1.248, 3.266, 22.133], [4.408, 9.055, 18.812], [6.644, 6.859, 19.988], [7.909, 1.515, 21.65], [6.875, 10.445, 20.011], [7.866, 3.263, 23.608], [7.363, 4.997, 19.392], [3.907, 8.509, 23.23], [9.157, 8.512, 23.235], [0.218, 4.768, 18.991], [6.494, 6.759, 22.132], [9.16, 5.012, 23.236], [2.613, 6.764, 23.6], [3.912, 1.509, 23.232], [2.591, 0.847, 17.771], [2.726, 8.306, 19.535], [6.495, 10.261, 22.131], [0.128, 8.515, 21.845], [5.284, 5.018, 18.502], [6.724, 3.148, 20.024], [3.77, 2.624, 19.348], [10.336, 1.398, 18.774], [9.161, 1.515, 23.236], [1.669, 7.43, 16.09], [0.13, 1.518, 21.845], [2.658, 5.01, 21.647], [1.242, 6.764, 22.128], [9.14, 3.667, 19.672], [5.873, 9.29, 14.939], [0.128, 5.014, 21.843], [3.794, 2.255, 13.023], [7.497, 9.393, 16.175], [10.415, 6.522, 17.023], [4.568, 9.089, 16.53], [1.395, 1.206, 11.751], [9.441, 5.901, 14.388], [2.446, 2.286, 15.634], [0.636, 0.407, 16.088], [10.338, 3.792, 17.298], [5.702, 10.043, 13.111], [3.7, 7.215, 16.318], [3.127, 10.084, 15.591], [4.438, 4.558, 15.77], [6.22, 7.786, 17.186], [1.465, 8.408, 17.88], [9.046, 4.854, 16.149], [5.194, 1.415, 18.447], [2.602, 4.182, 16.022]]}, "structure_after_r2SCAN": {"cell_angstrom": [10.5, 10.5, 29.0], "elements": "O O O O O Si Si Si Si O Si Si O O O O O O O O Si Si O O Si Si O O O O Si O O Si Si O O Si O O Si Si Si Si O Si O O O O O O Si Si O O O Si O O O O O Si O O O O O Si O O Hf O Hf Hf Hf Hf O O O O O O O O O O O Hf O O O O O O O O O O O O O O Hf Hf Hf O O O O O Hf Hf Hf O O O O O Hf Hf Hf Hf Hf Hf O Hf O Hf Hf O O O O O Hf Hf O O Hf O O O Hg Sc O Sc Hg O O O O Hg O O O O O Sc Hg Sc", "tags": "011010011110010011100101011000111100001111111011100001110000000000111001221111211121211221222121121212211212212121211212122122221122111121222112111111111111111111", "positions_angstrom": [[1.5, 6.109, 8.674], [0.216, 1.16, 13.434], [8.44, 10.342, 12.404], [9.453, 1.032, 5.347], [0.425, 9.141, 12.351], [4.208, 8.184, 6.352], [9.647, 2.476, 6.142], [8.214, 6.668, 14.015], [0.992, 7.793, 11.736], [3.704, 9.039, 10.268], [7.988, 5.098, 9.43], [3.072, 6.487, 8.54], [7.533, 4.379, 8.043], [0.433, 3.796, 12.991], [8.498, 3.562, 5.728], [2.8, 2.696, 7.666], [2.298, 1.51, 9.972], [1.612, 5.295, 14.768], [5.241, 7.25, 11.836], [9.347, 2.106, 7.705], [7.524, 4.675, 6.457], [0.52, 5.297, 13.539], [7.769, 8.031, 7.786], [9.564, 2.769, 14.976], [6.704, 9.218, 7.815], [0.099, 6.779, 9.003], [7.678, 6.667, 12.486], [3.265, 4.152, 5.582], [8.193, 6.123, 6.072], [9.105, 8.671, 5.546], [9.763, 2.653, 13.3], [8.229, 3.437, 13.148], [8.994, 0.469, 9.857], [7.342, 3.443, 11.803], [9.963, 10.041, 5.858], [0.976, 9.902, 5.339], [5.645, 8.907, 6.63], [2.952, 1.328, 8.53], [5.069, 0.256, 11.514], [9.596, 2.132, 11.645], [6.428, 6.137, 11.582], [3.841, 7.638, 11.079], [8.482, 1.022, 11.294], [2.377, 0.727, 15.716], [0.467, 7.822, 10.185], [2.338, 2.895, 6.109], [7.055, 1.867, 11.404], [3.673, 6.453, 10.022], [6.873, 6.146, 10.015], [3.351, 7.867, 7.705], [0.69, 3.065, 5.977], [9.98, 10.101, 7.48], [4.397, 5.188, 6.22], [4.819, 10.176, 9.963], [6.036, 9.292, 9.329], [6.128, 4.564, 11.99], [5.934, 4.643, 6.017], [2.359, 10.478, 5.954], [3.961, 5.355, 7.788], [3.424, 9.337, 5.532], [2.252, 0.192, 7.586], [2.692, 1.472, 5.359], [4.458, 0.77, 8.794], [8.807, 7.499, 6.679], [10.143, 7.243, 7.542], [4.354, 6.725, 5.605], [0.56, 6.349, 12.333], [9.446, 5.764, 9.439], [8.126, 3.933, 10.494], [9.003, 0.622, 8.262], [7.481, 0.161, 7.832], [2.594, 7.714, 12.072], [3.961, 4.826, 23.034], [5.111, 3.074, 23.458], [10.1, 7.537, 18.472], [9.757, 1.509, 16.629], [3.626, 4.572, 19.341], [10.203, 9.683, 14.176], [10.361, 3.084, 23.462], [1.779, 10.016, 19.799], [3.74, 6.481, 19.643], [2.354, 4.706, 17.756], [2.669, 3.082, 23.409], [7.236, 5.899, 15.02], [5.431, 4.826, 21.645], [6.178, 10.093, 17.2], [9.201, 5.923, 19.145], [5.43, 8.327, 21.642], [10.357, 10.083, 23.457], [6.474, 8.507, 18.944], [7.915, 10.082, 23.408], [7.957, 8.331, 21.451], [5.432, 1.329, 21.64], [7.585, 4.699, 17.21], [2.666, 10.079, 23.405], [8.023, 1.671, 17.531], [8.837, 0.017, 15.475], [2.71, 1.334, 21.45], [0.913, 8.246, 14.845], [2.708, 8.333, 21.445], [8.667, 8.157, 14.442], [5.108, 10.078, 23.455], [5.106, 6.576, 23.457], [1.47, 3.243, 19.811], [5.76, 5.58, 16.516], [1.296, 10.084, 21.932], [2.027, 1.385, 19.175], [7.959, 4.83, 21.453], [10.357, 6.58, 23.458], [1.064, 6.653, 19.746], [7.914, 6.584, 23.408], [8.475, 8.601, 18.035], [6.55, 3.078, 21.933], [8.456, 1.596, 19.433], [1.299, 3.084, 21.934], [4.415, 8.922, 18.571], [6.684, 6.654, 19.815], [7.961, 1.333, 21.452], [6.9, 10.268, 19.811], [7.918, 3.082, 23.41], [7.434, 4.792, 19.265], [3.959, 8.327, 23.031], [9.209, 8.331, 23.036], [0.26, 4.578, 18.803], [6.545, 6.578, 21.933], [9.212, 4.83, 23.037], [2.665, 6.583, 23.401], [3.964, 1.328, 23.033], [2.505, 1.524, 17.151], [2.771, 8.13, 19.358], [6.547, 10.079, 21.932], [0.18, 8.333, 21.646], [5.376, 4.804, 18.352], [6.795, 2.93, 19.827], [3.887, 2.419, 19.177], [10.405, 1.15, 18.587], [9.213, 1.333, 23.037], [1.737, 7.035, 16.067], [0.182, 1.337, 21.646], [2.71, 4.828, 21.448], [1.294, 6.582, 21.93], [9.221, 3.455, 19.474], [5.986, 8.749, 14.855], [0.18, 4.832, 21.644], [3.918, 1.08, 13.021], [7.575, 9.113, 16.123], [10.446, 6.203, 16.972], [4.668, 8.788, 16.383], [1.278, 1.121, 11.641], [9.573, 5.699, 14.238], [2.786, 1.942, 14.599], [0.814, 0.307, 15.714], [10.436, 3.53, 17.112], [6.517, 9.703, 13.05], [3.731, 6.975, 16.199], [3.363, 10.005, 15.4], [4.496, 4.275, 15.676], [6.247, 7.495, 17.117], [1.461, 8.2, 17.718], [9.115, 4.604, 15.991], [5.313, 1.196, 18.268], [2.728, 3.787, 15.927]]}, "run_times": ["melt and quench of 2 cells with the learned potential PET-MAD, 64 runs (162 atoms): 2,800 to 8,957 s each on 4 vCPUs (AMD EPYC, Intel Xeon).", "r²SCAN relaxation, 122 runs (162 atoms): 133 to 1,452 s each on 16 vCPUs (AMD EPYC, Intel Xeon).", "HSE06 single point, 2 runs (162 atoms): 422 to 810 s each on 16 vCPUs (AMD EPYC, Intel Xeon)."]}